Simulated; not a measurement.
{"formula": "BaIrO5", "space_group": "P-1", "property": "effective masses", "method": {"name": "r²SCAN without spin–orbit coupling or phonons, as the bare bands' conductivity masses, averaged over each edge's carriers at 300 K", "program": "The DFT code and BoltzTraP2 26.3.1", "known_error": "We have no test on magnets or on bands as narrow as its electrons', whose masses depend strongly on the functional, and whose real carriers often hop as small polarons."}, "notes": ["A carrier's mass is the harmonic mean over directions.", "The distance to the next band is the least at one k-point, among the states within 0.1 eV of the edge.", "Spin–orbit coupling on its heavy atoms can change the masses markedly.", "The moments are held in their order, which a real crystal may have lost at 300 K. Another order, even of nearly the same energy, can halve or double a heavy mass.", "The remaining notes are on the crystal's structure and ground state.", "The ground state's two gaps alone don't show whether spin–orbit coupling has inverted the bands.", "r²SCAN can choose the wrong magnetic order, or give one to a crystal that really has none."], "caution": "Some of these results are doubtful; see the notes after them.", "values": {"electron_mass_mₑ": 3.3, "electron_masses_by_direction_mₑ": {"at 9° from a": 1.8, "at 25° from c": 3.4, "at 20° from the normal to the ac plane": 16}, "electron_density_of_states_mass_mₑ": 3.2, "effective_density_of_conduction_states_at_300_K_per_cm3": 1.4e+20, "distance_to_the_next_conduction_band_of_its_spin_eV": 0.03, "hole_mass_mₑ": 1.6, "hole_masses_by_direction_mₑ": {"at 35° from the normal to the ab plane": 0.63, "at 8° from the normal to the bc plane": 5.2, "at 35° from b": 22}, "hole_density_of_states_mass_mₑ": 4.1, "effective_density_of_valence_states_at_300_K_per_cm3": 2.1e+20, "distance_to_the_next_valence_band_of_its_spin_eV": 0.0}, "structure": {"cell": {"a": 4.829, "b": 5.958, "c": 6.913, "alpha": 78.86, "beta": 83.51, "gamma": 89.91}, "sites": [["Ba", "2i", 0.1154, 0.2105, 0.1823], ["Ir", "2i", 0.4539, 0.6832, 0.3132], ["O", "2i", 0.1787, 0.7108, 0.1503], ["O", "2i", 0.2614, 0.8355, 0.4815], ["O", "2i", 0.2837, 0.396, 0.4865], ["O", "2i", 0.343, 0.0675, 0.8244], ["O", "2i", 0.3587, 0.5126, 0.8224]], "relaxed_in": "r²SCAN", "starting_structure": "a calculated one from the Alexandria database"}, "ground_state": {"method": "r²SCAN", "program": "dft", "energy_above_hull_meV_per_atom": 127, "magnetic_order": "antiferromagnetic"}, "notes_on_the_results": {"notes": ["The gap of these bands, 0.15 eV, is well under HSE06's, 1.45, but HSE06 can overstate the gaps of such compounds, so either may be the nearer.", "The real crystal may be a metal, without these band edges.", "The magnetic cell is twice as large as the crystal's primitive cell. That folds the bands, so the next band can be the same one, brought from another wavevector.", "The remaining notes are on the crystal's structure and ground state.", "In r²SCAN, a gap as narrow as this crystal's is often half the real one, or less."]}, "run_times": {"this_property": ["r²SCAN single point with band energies, 5 runs (28 atoms, 120 k-points, spin-polarised): from 37 s (bands at 76 k-points) to 2.0 min (bands at 320 k-points) on 16 vCPUs (AMD EPYC), summing to 8.0 min.", "BoltzTraP2, band interpolation and Boltzmann transport (28 atoms, 16 bands, 605 irreducible k-points): 13 s on 4 vCPUs (AMD EPYC).", "Together these used 2.2 vCPU-hours."]}}